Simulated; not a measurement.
{"formula": "VPd4Al", "space_group": "P4/mmm", "property": "electric field gradients and quadrupole couplings", "method": {"name": "r²SCAN", "program": "our DFT code", "known_error": "In our tests on 74 crystals, none a known magnet or with a U, 83 quadrupole couplings lay typically 10% from the measured ones, but small ones can be far off, and in four salts with nearly degenerate d orbitals Fe's Mössbauer splittings were mostly 1.6 to 3 times too large."}, "notes": ["The gradients are for atoms at rest. Vzz is the tensor's principal value of largest size. A coupling is the size of eQVzz/h, for the isotope's tabulated quadrupole moment Q (Stone, IAEA, INDC(NDS)-0833, 2021). A site's number counts its element's sites in the structure's order.", "The gradients are those of the magnetic state, whose order, uneven filling of the orbitals or slight distortion can give a site a gradient or an asymmetry that the structure's symmetry forbids. Where it makes a site's atoms differ, the largest is given. An NQR line leaves out the hyperfine field of that order, which would split it.", "The remaining notes are on the crystal's structure and ground state.", "r²SCAN can give a metal moments that are too large, or that the real one lacks, and can choose the wrong order."], "caution": "Some of these results are doubtful; see the notes after them.", "values": {"sites": {"V": {"Vzz_1e21_V_per_m2": 2.94, "asymmetry": 0.74, "isotope": "51V", "quadrupole_coupling_size_MHz": 3.7, "highest_NQR_line_MHz": 0.747}, "Pd1": {"Vzz_1e21_V_per_m2": 4.82, "asymmetry": 0.14, "isotope": "105Pd", "quadrupole_coupling_size_MHz": 76.9, "highest_NQR_line_MHz": 23.0}, "Pd2": {"Vzz_1e21_V_per_m2": -1.35, "asymmetry": 0.61, "isotope": "105Pd", "quadrupole_coupling_size_MHz": 21.5, "highest_NQR_line_MHz": 6.07}, "Al": {"Vzz_1e21_V_per_m2": -1.18, "asymmetry": 0.03, "Vzz_axis": "along c", "isotope": "27Al", "quadrupole_coupling_size_MHz": 4.19, "highest_NQR_line_MHz": 1.26}}}, "structure": {"cell": {"a": 2.822, "c": 10.916}, "sites": [["V", "1a", 0, 0, 0], ["Pd", "2g", 0, 0, 0.3521], ["Pd", "2h", 0.5, 0.5, 0.1633], ["Al", "1d", 0.5, 0.5, 0.5]], "relaxed_in": "r²SCAN", "starting_structure": "a calculated one from the Alexandria database"}, "ground_state": {"method": "r²SCAN", "program": "our DFT code", "energy_above_hull_meV_per_atom": 47, "magnetic_order": "antiferromagnetic"}, "notes_on_the_results": {"notes": ["By Löwdin's projections, Al's p orbital along the axis of Vzz holds 0.86 electrons, and the two across it 0.69 each on average. These counts move charge from anions to cations, so they compare only between sites with like neighbours, and to about 0.03 electron. In our tests an imbalance of under 0.2 electron followed the gradient poorly.", "The gradient at Pd1 and Pd2 is what is left of large parts that cancel. In our repeats of gradients over 0.3 × 10²¹ V/m² that passed our other checks, our DFT code's and VASP's sizes differed by over a quarter at 3 of 36 sites of Pd and 12 of 55 of Pt.", "At V, Pd1 and Pd2, a coarser mesh of k-points may change the gradient by up to a quarter, or by 0.04 × 10²¹ V/m² where it is small.", "The remaining notes are on the crystal's structure and ground state.", "In its magnetic order, a distortion strains the crystal by up to 0.3%, which is averaged out in the structure that is given."]}, "run_times": {"this_property": ["Our DFT code, r²SCAN single point with electric field gradients, 2 runs (12 atoms, spin-polarised): 44 s (486 k-points) and 1.9 min (1,024 k-points) on 16 vCPUs.", "Our DFT code, r²SCAN single point (12 atoms, 486 k-points, spin-polarised): 59 s on 16 vCPUs (Intel Xeon).", "Together these used 59 vCPU-minutes."]}}